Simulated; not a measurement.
{"series": "a proton's hop in amorphous SiO₂, towards the channel's middle, in a stack of amorphous SiO₂ on amorphous InGaZnO₄ (model 2), by its depth at interface 2, amorphous InGaZnO₄ over amorphous SiO₂", "what_changes": "its depth, and with it the local bonds and strain, which differ from site to site", "about": "These values are gathered from the members' own records, and the series may have further members that aren't given here. A pair of members is compared in the methods that have both. The methods disagree on it if two put it in opposite orders, each by more than any stated margin, and it's otherwise too close to tell if one is within that margin. Signs are counted likewise. A percentage is null where the mean size is within the margin. Agreement between methods doesn't show that they're right.", "quantities": [{"quantity": "the barrier from the start, in eV", "methods_and_checks": ["Plane-wave PAW DFT, with waves that fade out about a cutoff of 510 eV and end at 561, the one k-point (¼, ¼, ¼) and 0.01 eV of Gaussian smearing. A learned potential proposed each route, and r²SCAN and HSE06 each relaxed its ends and its elastic band, unless a member's note says otherwise. The other hybrids are single points on HSE06's path, and the other functionals on r²SCAN's. Each member has its own lowest route, so the partner atoms can differ, as well as what the series changes. A route has a start and an end. Each is this route's own local minimum, with the reactants or the products side by side, and their lowest form can lie well under it. Against 10 measured activation energies of H₂'s reaction with dangling bonds and of the H's loss, with zero-point terms, HSE06 was 0.35 eV off on average (16% of their size). That missed our marks, but beat predicting no change between like cases. The others' mean misses were: HISS 0.36 eV (17%), r²SCAN 0.39 eV (18%). At the Si and Ge of a channel, its barriers counted from H₂ in the gas were on average 0.33 eV too low (21%), and its energies to free an H atom 0.48 eV too high (18%). Some of the measured barriers count from H₂ dissolved in the oxide, which could move that first error by 0.1 eV (6%) either way. Those are all in Si, SiGe, SiC or SiO₂, and no other material's, passivant's or step's energy was checked."], "members": [{"member": "at a depth of -0.5 Å (O101, which was bonded to two In and one Si)", "note": "The two paths differ in whether In31–O101 changes, so some of the functionals' spread may come from that.", "HSE06": 0.05, "HISS": 0.0, "r²SCAN": 0.08}, {"member": "at a depth of 0.5 Å (O176, which was bonded to two Zn and one Si)", "note": "In HSE06 and r²SCAN the start lies under 0.03 eV below the top, and so is hardly a minimum.", "HSE06": 0.0, "HISS": 0.0, "r²SCAN": 0.0}, {"member": "at a depth of 1.8 Å (O100, which was bonded to one In and one Si)", "HSE06": 0.79, "HISS": 0.86, "r²SCAN": 0.83}, {"member": "at a depth of 3.0 Å (O93, which was bonded to two Si)", "HSE06": 0.19, "HISS": 0.26, "r²SCAN": 0.17}, {"member": "at a depth of 5.7 Å (O132, which was bonded to two Si)", "HSE06": 0.17, "HISS": 0.22, "r²SCAN": 0.14}], "agreement": {"margin": 0.05, "all methods": {"on_each_member's_sign": {"agree": 3, "disagree": 0, "too_close_to_tell": 2}, "on_each_pair's_order": {"agree": 8, "disagree": 0, "too_close_to_tell": 2}}, "HISS against HSE06": {"on_each_member's_sign": {"agree": 3, "disagree": 0, "too_close_to_tell": 2}, "on_each_pair's_order": {"agree": 8, "disagree": 0, "too_close_to_tell": 2}, "mean_difference": 0.028, "mean_absolute_difference_as_percent_of_the_mean_size": 20.0, "mean_absolute_difference_in_changes_between_members_as_percent_of_their_mean_size": 18.0}, "r²SCAN against HSE06": {"on_each_member's_sign": {"agree": 3, "disagree": 0, "too_close_to_tell": 2}, "on_each_pair's_order": {"agree": 8, "disagree": 0, "too_close_to_tell": 2}, "mean_difference": 0.004, "mean_absolute_difference_as_percent_of_the_mean_size": 10.0, "mean_absolute_difference_in_changes_between_members_as_percent_of_their_mean_size": 11.0}}}, {"quantity": "the reverse barrier, in eV", "methods_and_checks": ["Plane-wave PAW DFT, with waves that fade out about a cutoff of 510 eV and end at 561, the one k-point (¼, ¼, ¼) and 0.01 eV of Gaussian smearing. A learned potential proposed each route, and r²SCAN and HSE06 each relaxed its ends and its elastic band, unless a member's note says otherwise. The other hybrids are single points on HSE06's path, and the other functionals on r²SCAN's. Each member has its own lowest route, so the partner atoms can differ, as well as what the series changes. A route has a start and an end. Each is this route's own local minimum, with the reactants or the products side by side, and their lowest form can lie well under it. Against 10 measured activation energies of H₂'s reaction with dangling bonds and of the H's loss, with zero-point terms, HSE06 was 0.35 eV off on average (16% of their size). That missed our marks, but beat predicting no change between like cases. The others' mean misses were: HISS 0.36 eV (17%), r²SCAN 0.39 eV (18%). At the Si and Ge of a channel, its barriers counted from H₂ in the gas were on average 0.33 eV too low (21%), and its energies to free an H atom 0.48 eV too high (18%). Some of the measured barriers count from H₂ dissolved in the oxide, which could move that first error by 0.1 eV (6%) either way. Those are all in Si, SiGe, SiC or SiO₂, and no other material's, passivant's or step's energy was checked."], "members": [{"member": "at a depth of -0.5 Å (O101, which was bonded to two In and one Si)", "note": "The two paths differ in whether In31–O101 changes, so some of the functionals' spread may come from that.", "HSE06": 0.15, "HISS": 0.2, "r²SCAN": 0.15}, {"member": "at a depth of 0.5 Å (O176, which was bonded to two Zn and one Si)", "note": "In HSE06 and r²SCAN the start lies under 0.03 eV below the top, and so is hardly a minimum.", "HSE06": 0.11, "HISS": 0.13, "r²SCAN": 0.1}, {"member": "at a depth of 1.8 Å (O100, which was bonded to one In and one Si)", "HSE06": 0.03, "HISS": 0.02, "r²SCAN": 0.05}, {"member": "at a depth of 3.0 Å (O93, which was bonded to two Si)", "HSE06": 0.14, "HISS": 0.19, "r²SCAN": 0.11}, {"member": "at a depth of 5.7 Å (O132, which was bonded to two Si)", "HSE06": 0.31, "HISS": 0.34, "r²SCAN": 0.28}], "agreement": {"margin": 0.05, "all methods": {"on_each_member's_sign": {"agree": 4, "disagree": 0, "too_close_to_tell": 1}, "on_each_pair's_order": {"agree": 6, "disagree": 0, "too_close_to_tell": 4}}, "HISS against HSE06": {"on_each_member's_sign": {"agree": 4, "disagree": 0, "too_close_to_tell": 1}, "on_each_pair's_order": {"agree": 7, "disagree": 0, "too_close_to_tell": 3}, "mean_difference": 0.028, "mean_absolute_difference_as_percent_of_the_mean_size": 21.6, "mean_absolute_difference_in_changes_between_members_as_percent_of_their_mean_size": 25.0}, "r²SCAN against HSE06": {"on_each_member's_sign": {"agree": 4, "disagree": 0, "too_close_to_tell": 1}, "on_each_pair's_order": {"agree": 6, "disagree": 0, "too_close_to_tell": 4}, "mean_difference": -0.01, "mean_absolute_difference_as_percent_of_the_mean_size": 12.2, "mean_absolute_difference_in_changes_between_members_as_percent_of_their_mean_size": 21.7}}}, {"quantity": "the reaction energy, in eV", "methods_and_checks": ["Plane-wave PAW DFT, with waves that fade out about a cutoff of 510 eV and end at 561, the one k-point (¼, ¼, ¼) and 0.01 eV of Gaussian smearing. A learned potential proposed each route, and r²SCAN and HSE06 each relaxed its ends and its elastic band, unless a member's note says otherwise. The other hybrids are single points on HSE06's path, and the other functionals on r²SCAN's. Each member has its own lowest route, so the partner atoms can differ, as well as what the series changes. A route has a start and an end. Each is this route's own local minimum, with the reactants or the products side by side, and their lowest form can lie well under it. Against 10 measured activation energies of H₂'s reaction with dangling bonds and of the H's loss, with zero-point terms, HSE06 was 0.35 eV off on average (16% of their size). That missed our marks, but beat predicting no change between like cases. The others' mean misses were: HISS 0.36 eV (17%), r²SCAN 0.39 eV (18%). At the Si and Ge of a channel, its barriers counted from H₂ in the gas were on average 0.33 eV too low (21%), and its energies to free an H atom 0.48 eV too high (18%). Some of the measured barriers count from H₂ dissolved in the oxide, which could move that first error by 0.1 eV (6%) either way. Those are all in Si, SiGe, SiC or SiO₂, and no other material's, passivant's or step's energy was checked."], "members": [{"member": "at a depth of -0.5 Å (O101, which was bonded to two In and one Si)", "note": "The two paths differ in whether In31–O101 changes, so some of the functionals' spread may come from that.", "HSE06": -0.1, "HISS": -0.2, "r²SCAN": -0.07}, {"member": "at a depth of 0.5 Å (O176, which was bonded to two Zn and one Si)", "note": "In HSE06 and r²SCAN the start lies under 0.03 eV below the top, and so is hardly a minimum.", "HSE06": -0.11, "HISS": -0.12, "r²SCAN": -0.1}, {"member": "at a depth of 1.8 Å (O100, which was bonded to one In and one Si)", "HSE06": 0.75, "HISS": 0.83, "r²SCAN": 0.78}, {"member": "at a depth of 3.0 Å (O93, which was bonded to two Si)", "HSE06": 0.05, "HISS": 0.07, "r²SCAN": 0.06}, {"member": "at a depth of 5.7 Å (O132, which was bonded to two Si)", "HSE06": -0.14, "HISS": -0.13, "r²SCAN": -0.15}], "agreement": {"margin": 0.05, "all methods": {"on_each_member's_sign": {"agree": 4, "disagree": 0, "too_close_to_tell": 1}, "on_each_pair's_order": {"agree": 7, "disagree": 1, "too_close_to_tell": 2}}, "HISS against HSE06": {"on_each_member's_sign": {"agree": 4, "disagree": 0, "too_close_to_tell": 1}, "on_each_pair's_order": {"agree": 7, "disagree": 0, "too_close_to_tell": 3}, "mean_difference": 0.0, "mean_absolute_difference_as_percent_of_the_mean_size": 19.1, "mean_absolute_difference_in_changes_between_members_as_percent_of_their_mean_size": 20.1}, "r²SCAN against HSE06": {"on_each_member's_sign": {"agree": 4, "disagree": 0, "too_close_to_tell": 1}, "on_each_pair's_order": {"agree": 7, "disagree": 0, "too_close_to_tell": 3}, "mean_difference": 0.014, "mean_absolute_difference_as_percent_of_the_mean_size": 7.8, "mean_absolute_difference_in_changes_between_members_as_percent_of_their_mean_size": 5.2}}}]}